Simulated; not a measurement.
{"formula": "BaCu3", "space_group": "P6_3/mmc", "property": "plasma frequency and Fermi velocity", "method": {"name": "r²SCAN", "program": "The DFT code and BoltzTraP2 26.3.1", "known_error": "In our tests on 28 metals, its plasma frequencies missed the measured ones by 13% in the median and were mostly too high, most of all in the magnets Fe and FeSn, at 1.7 and 2.6 times the measured."}, "notes": ["BoltzTraP2 interpolated the bands from 12150 irreducible k-points. The sums over the Fermi surface are at 300 K, without spin–orbit coupling. The plasma frequency is Drude's, unscreened. All electrons are taken to have one mean free path λ, which isn't calculated. Correlations that make electrons heavier are left out."], "structure": {"cell": {"a": 4.237, "c": 10.966}, "sites": [["Ba", "2c", "1/3", "2/3", 0.25], ["Cu", "2a", 0, 0, 0], ["Cu", "4f", "1/3", "2/3", 0.5296]], "relaxed_in": "r²SCAN", "starting_structure": "a calculated one from the Alexandria database"}, "values": {"plasma_frequency_eV": 3.88, "rms_fermi_velocity_1e5_m_per_s": 4.93, "resistivity_times_mean_free_path_1e-16_ohm_m2": 19.5, "lowest_plasma_frequency_eV": 2.33, "highest_plasma_frequency_eV": 4.46, "resistivity_times_mean_free_path_along_best_axis_1e-16_ohm_m2": 15.7, "resistivity_times_mean_free_path_along_worst_axis_1e-16_ohm_m2": 36.8}, "ground_state": {"method": "r²SCAN", "program": "dft", "energy_above_hull_meV_per_atom": 0, "magnetic_order": "none"}, "notes_on_the_results": {"notes": ["The plasma frequency is 4.46 eV in the ab plane and 2.33 along c, with a root mean square of 3.88. On their own k-mesh, these sums have 0.50 states per eV and atom at the Fermi level.", "The resistivity times λ is 15.7 × 10⁻¹⁶ Ω m² in the ab plane and 36.8 along c, with a harmonic mean of 19.5."]}, "run_times": {"this_property": ["r²SCAN single point with band energies, 2 runs (8 atoms, 324 k-points): 26 s (bands at 48 k-points) and 40 s (bands at 120 k-points) on 4 vCPUs (Intel Xeon).", "r²SCAN single point with band energies, 27 runs (8 atoms, 324 k-points): from 10 s (bands at 260 k-points) to 63 s (bands at 1,012 k-points) on 16 vCPUs, summing to 9.0 min.", "BoltzTraP2, band interpolation and Boltzmann transport, 5 runs (8 atoms, 6 bands): from 9 s (120 irreducible k-points) to 33 s (1,584 irreducible k-points) on 4 vCPUs (AMD EPYC), summing to 77 s.", "BoltzTraP2, band interpolation and Boltzmann transport, 2 runs (8 atoms, 6 bands): 1.9 min (4,433 irreducible k-points) and 16 min (12,150 irreducible k-points) on 32 vCPUs (Intel Xeon).", "Together these used 12 vCPU-hours."]}}